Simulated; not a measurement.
{"formula": "RbLaCu2F8", "space_group": "I422", "property": "effective masses", "method": {"name": "r²SCAN without spin–orbit coupling or phonons, as the bare bands' conductivity masses, averaged over each edge's carriers at 300 K", "program": "The DFT code and BoltzTraP2 26.3.1"}, "notes": ["A carrier's mass is the harmonic mean over directions.", "The distance to the next band is the least at one k-point, among the states within 0.1 eV of the edge.", "The moments are held in their order, which a real crystal may have lost at 300 K. Another order, even of nearly the same energy, can halve or double a heavy mass.", "Values are capped at 50 mₑ. A heavier mass is only rough, and the interpolation's noise can make it far too light.", "The remaining notes are on the crystal's structure and ground state.", "r²SCAN can choose the wrong magnetic order, or give one to a crystal that really has none."], "caution": "Some of these results are doubtful; see the notes after them.", "values": {"electron_mass_mₑ": "over 50", "electron_masses_by_direction_mₑ": {"in the ab plane": 34, "along c": "over 50"}, "electron_density_of_states_mass_mₑ": 24, "effective_density_of_conduction_states_at_300_K_per_cm3": 3e+21, "distance_to_the_next_conduction_band_of_its_spin_eV": 0.0, "hole_mass_mₑ": "over 50", "hole_masses_by_direction_mₑ": {"in the ab plane": "over 50", "along c": "over 50"}, "hole_density_of_states_mass_mₑ": 33, "effective_density_of_valence_states_at_300_K_per_cm3": 4.7e+21, "distance_to_the_next_valence_band_of_its_spin_eV": 0.0}, "structure": {"cell": {"a": 5.922, "c": 10.602}, "sites": [["Rb", "2a", 0, 0, 0], ["La", "2b", 0, 0, 0.5], ["Cu", "4d", 0, 0.5, 0.25], ["F", "16k", 0.135, 0.3134, 0.6274]], "relaxed_in": "r²SCAN", "starting_structure": "a calculated one, made by putting other elements into a structure from the Materials Project or the Crystallography Open Database and relaxing it with the learned potential PET-OMat"}, "ground_state": {"method": "r²SCAN", "program": "dft", "energy_above_hull_meV_per_atom": 45, "magnetic_order": "antiferromagnetic"}, "notes_on_the_results": {"notes": ["Electrons: 34.3 mₑ in the ab plane and 980 along c, with a harmonic mean of 51. Their density-of-states mass, with all bands and valleys, is 24.0 mₑ. Two bands of one spin meet at the edge, to within 5 meV.", "Holes: 51 mₑ in the ab plane and 75 along c, with a harmonic mean of 57. Their density-of-states mass, with all bands and valleys, is 32.6 mₑ. At the edge's own wavevector, the next band of its spin lies 0.02 eV lower. Among the states within 0.1 eV of the edge, that vertical distance falls to zero.", "The gap of these bands, 2.52 eV, is well under HSE06's, 5.46, but HSE06 can overstate the gaps of such compounds, so either may be the nearer.", "The magnetic cell is twice as large as the crystal's primitive cell. That folds the bands, so the next band can be the same one, brought from another wavevector.", "The remaining notes are on the crystal's structure and ground state.", "Without a U, the gap in r²SCAN of a compound with moments on an open d shell can be several times too narrow."], "on_the_method": {"known_error": "We have no test on magnets or on bands as narrow as its electrons' and holes', whose masses depend strongly on the functional, and whose real carriers often hop as small polarons."}}, "run_times": {"this_property": ["r²SCAN single point with band energies, 5 runs (24 atoms, 100 k-points, spin-polarised): from 10 s (bands at 1 k-point) to 4.3 min (bands at 320 k-points) on 16 vCPUs, summing to 9.5 min.", "BoltzTraP2, band interpolation and Boltzmann transport (24 atoms, 20 bands, 39 irreducible k-points): 5 s on 4 vCPUs (Intel Xeon).", "Together these used 2.5 vCPU-hours."]}}